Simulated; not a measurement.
{"formula": "Na5TeO6", "space_group": "C2/m", "property": "Bader charges", "method": {"name": "r²SCAN, with Bader's analysis of the density", "program": "our DFT code", "known_error": "In our tests on over 100 crystals, our DFT code's and VASP's mean charges of an element differed by 0.01 e in the median, and by about 0.3 e at most, in perchlorates, where our DFT code's match a calculation with all the electrons."}, "notes": ["Sites are numbered by element in the order of the structure's list, and are given only where an element's atoms differ by 0.05 e or more.", "A Bader charge is not an oxidation state: in a salt it's usually smaller, and in an alloy it also counts how the atoms share the space.", "Our own script averages the atoms' charges, and gives any maximum of the density on a bond between two like atoms of a non-metal or metalloid to those atoms.", "Electrons between the atoms, as in an electride, count as an atom's unless the density has a maximum there.", "The values leave out spin–orbit coupling.", "The remaining notes are on the crystal's structure and ground state.", "Without a U, r²SCAN can turn an insulating oxide or halide with moments into a metal.", "r²SCAN can give a metal moments that are too large, or that the real one lacks, and can choose the wrong order."], "caution": "The crystal's structure or ground state is in some doubt; see the notes after the results.", "structure": {"cell": {"a": 5.742, "b": 9.836, "c": 5.643, "beta": 111.37}, "sites": [["Na", "2a", 0, 0, 0], ["Na", "4g", 0, 0.323, 0], ["Na", "4h", 0, 0.1687, 0.5], ["Te", "2d", 0, 0.5, 0.5], ["O", "4i", 0.2946, 0, 0.7063], ["O", "8j", 0.211, 0.3604, 0.7179]], "relaxed_in": "r²SCAN", "starting_structure": "a calculated one from the Alexandria database"}, "values": {"mean_charges_e": {"Na": 0.87, "Te": 3.37, "O": -1.29}, "charges_of_unlike_sites_e": {"O1": -1.22, "O2": -1.32}, "mean_basin_volumes_Å3": {"Na": 8.2, "Te": 8.6, "O": 16.5}}, "ground_state": {"method": "r²SCAN", "program": "our DFT code", "energy_above_hull_meV_per_atom": 36, "magnetic_order": "ferromagnetic", "kind_of_order_is_decided_in_this_method": false}, "notes_on_the_results": {"notes": ["The remaining notes are on the crystal's structure and ground state.", "The magnetic order is undecided, since the lowest states are too close to rank with confidence.", "The ground state's Fermi level lies about 0.2 eV below a gap of about 3.2 eV, with 1 hole between them for every 12 atoms."]}, "run_times": {"this_property": ["Our DFT code, r²SCAN single point with Bader charges (12 atoms, 640 k-points, spin-polarised): 57 s on 16 vCPUs (Intel Xeon)."]}}